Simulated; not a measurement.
{"formula": "CsNpGe2Br8", "space_group": "R-3", "property": "effective masses", "method": {"name": "r²SCAN+rVV10 without spin–orbit coupling or phonons, as the bare bands' conductivity masses, averaged over each edge's carriers at 300 K", "program": "The DFT code and BoltzTraP2 26.3.1"}, "notes": ["A carrier's mass is the harmonic mean over directions.", "The distance to the next band is the least at one k-point, among the states within 0.1 eV of the edge.", "The masses are averaged over magnetic domains.", "A density-of-states mass is that of one band with both spins which would hold as many carriers.", "The moments are held in their order, which a real crystal may have lost at 300 K. Another order, even of nearly the same energy, can halve or double a heavy mass.", "Values are capped at 50 mₑ. A heavier mass is only rough, and the interpolation's noise can make it far too light.", "In reality an actinide's 5f bands are much changed by spin–orbit coupling and by correlation, which are left out, so the figures for any edge that is made of them are only a rough guide.", "Coordinates of k are in the reciprocal axes of the conventional cell.", "The remaining notes are on the crystal's structure and ground state.", "A partly filled 5f shell has several states in r²SCAN, and a calculation can end in one that is up to 0.1 eV per atom above the lowest, with another gap and another ranking of the magnetic orders.", "The ground state's moments on neptunium are the spins alone, without the orbital moments that spin–orbit coupling brings. The real moments on neptunium, and their order, may be quite different, or they may vanish.", "r²SCAN puts the filled 5f levels of neptunium too high and the empty ones too low, so the real gap may be much wider than r²SCAN's, as it was by 1.5 to 2 eV in our tests of three dioxides.", "With spin–orbit coupling a gap in r²SCAN+rVV10 is usually too narrow, so it needn't be nearer the real one than the gap without.", "r²SCAN+rVV10 can choose the wrong magnetic order, or give one to a crystal that really has none."], "caution": "Some of these results are doubtful; see the notes after them.", "values": {"electron_mass_mₑ": 5.6, "electron_masses_by_direction_mₑ": {"in the ab plane": 3.8, "along c": "over 50"}, "electron_density_of_states_mass_mₑ": 5.1, "effective_density_of_conduction_states_at_300_K_per_cm3": 2.9e+20, "conduction_bottom_at": "zone-boundary point k = (0, 0.5, 1)", "distance_to_the_next_conduction_band_of_its_spin_eV": 0.06, "distance_to_the_conduction_bottom_of_the_other_spin_eV": 0.34, "hole_mass_mₑ": 16, "hole_masses_by_direction_mₑ": {"in the ab plane": 11, "along c": "over 50"}, "hole_density_of_states_mass_mₑ": 7.1, "effective_density_of_valence_states_at_300_K_per_cm3": 4.7e+20, "valence_top_at": "zone-boundary point k = (0, 0.5, 1)", "distance_to_the_next_valence_band_of_its_spin_eV": 0.07, "distance_to_the_valence_top_of_the_other_spin_eV": 1.27}, "structure": {"cell": {"a": 7.378, "c": 26.952}, "sites": [["Cs", "3a", 0, 0, 0], ["Np", "3b", 0, 0, 0.5], ["Ge", "6c", 0, 0, 0.226], ["Br", "6c", 0, 0, 0.3155], ["Br", "18f", 0.0153, 0.3859, 0.7745]], "relaxed_in": "r²SCAN+rVV10", "starting_structure": "a calculated one from the Alexandria database"}, "ground_state": {"method": "r²SCAN+rVV10", "program": "dft", "energy_above_hull_meV_per_atom": 75, "magnetic_order": "ferromagnetic", "kind_of_order_is_decided_in_this_method": false}, "notes_on_the_results": {"notes": ["Electrons, whose edge lies at the zone-boundary point k = (0, 0.5, 1): 3.79 mₑ in the ab plane and 78 along c, with a harmonic mean of 5.55. Their density-of-states mass, that of one band with both spins which would hold as many carriers as all their valleys do, is 5.14 mₑ. At the edge's own wavevector, the next band of its spin lies 0.26 eV higher. Among the states within 0.1 eV of the edge, that vertical distance falls to about 0.06 eV. The other spin's edge lies about 0.34 eV higher.", "Holes, whose edge lies at the zone-boundary point k = (0, 0.5, 1): 10.6 mₑ in the ab plane and 250 along c, with a harmonic mean of 15.6. Their density-of-states mass, that of one band with both spins which would hold as many carriers as all their valleys do, is 7.10 mₑ. At the edge's own wavevector, the next band of its spin lies 0.20 eV lower. Among the states within 0.1 eV of the edge, that vertical distance falls to about 0.07 eV. The other spin's edge lies about 1.27 eV lower.", "The gap of these bands, 1.71 eV, is well under HSE06's, 3.03, so their edges may be other states than the real ones, or have other shapes.", "The remaining notes are on the crystal's structure and ground state.", "The magnetic order is undecided, since the lowest states are too close to rank with confidence.", "The gap depends on the order: in r²SCAN+rVV10 and on the same k-points, another state, with opposed spins and no net moment, has a gap that is 0.11 eV wider.", "A distortion to a lower symmetry strains the crystal by up to 2.3% and shifts atoms by up to 0.05 Å, which is averaged out in the structure that is given."], "on_the_method": {"known_error": "We have no test on magnets or on bands as narrow as its electrons' and holes', whose masses depend strongly on the functional, and whose real carriers often hop as small polarons."}}, "run_times": {"this_property": ["r²SCAN+rVV10 single point with band energies, 6 runs (12 atoms, 100 k-points, spin-polarised): from 5.3 min (bands at 1 k-point) to 34 min (bands at 28 k-points) on 16 vCPUs, summing to 79 min.", "BoltzTraP2, band interpolation and Boltzmann transport (12 atoms, 10 bands, 368 irreducible k-points): 7 s on 4 vCPUs (AMD EPYC).", "Together these used 21 vCPU-hours."]}}